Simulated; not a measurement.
{"formula": "Ag2HgGeTe3Se", "space_group": "Cm", "property": "lattice thermal conductivity", "of": {"temperature_K": 600}, "method": {"name": "the phonons' Boltzmann equation with three-phonon, four-phonon and isotope scattering, and wave-like tunnelling between branches, on forces from r²SCAN+rVV10", "program": "The DFT code, phono3py 4.13 and FourPhonon 1.3, with our own scripts for the force constants", "known_error": "In our tests near 300 K, some in PBEsol, crystals that were too anharmonic for this method or had imaginary modes came out at 0.3 to 4 times the measured value."}, "notes": ["Te and Se are ordered here on sites with like surroundings, over which a real sample may mix them at random. The conductivity is the ordered model's. Scattering by disorder is left out, so the disordered alloy's may be several times lower, above all where it mixes unlike masses.", "An element's sites are numbered in the order in which the structure lists them.", "Wavevectors q are in the reciprocal axes of the conventional cell.", "The values leave out spin–orbit coupling.", "The remaining notes are on the crystal's structure and ground state.", "The ground state's two gaps alone don't show whether spin–orbit coupling has inverted the bands.", "r²SCAN+rVV10 puts Cu's and Ag's filled d levels too high, so such a compound's gap is typically 0.6 to 1.1 eV too narrow, and can close.", "With spin–orbit coupling a gap in r²SCAN+rVV10 is usually too narrow, unless the bands are inverted, so it needn't be nearer the real one than the gap without."], "caution": "Some of these results are doubtful; see the notes after them.", "values": {"conductivity_W_per_m_K": null}, "structure": {"cell": {"a": 8.814, "b": 8.83, "c": 7.515, "beta": 125.11}, "sites": [["Ag", "4b", 0, 0.2282, 0], ["Hg", "2a", 0.5667, 0, 0.4969], ["Ge", "2a", 0.0344, 0, 0.4705], ["Te", "2a", 0.6693, 0, 0.2061], ["Te", "4b", 0.1261, 0.2315, 0.7309], ["Se", "2a", 0.1574, 0, 0.2616]], "relaxed_in": "r²SCAN+rVV10", "starting_structure": "a calculated one from the Open Quantum Materials Database"}, "ground_state": {"method": "r²SCAN+rVV10", "program": "dft", "energy_above_hull_meV_per_atom": 27, "magnetic_order": "none"}, "notes_on_the_results": {"notes": ["The conductivity isn't settled, since in displacements as large as thermal motion's at 600 K the cubic forces are 35.6% of the harmonic ones, and we trust force constants of the lattice at rest only up to 30%. The fitted force constants give no imaginary phonon.", "Its phonons' widths are on average 27.9% of their frequencies, counting none as over 100%, where we trust this perturbation theory only up to 8%. Without four-phonon scattering, whose calculated rates are unsure once they are so high, the mean width would be 11.4%. The solution itself came to 0.23 W/(m K), as a mean over directions. That and the figures below may be far off, and count as no values. In our tests, crystals that were too anharmonic mostly came out at 0.4 to 0.9 times their measured conductivities, but CuI at 4 times. The force constants were fitted to the forces in 178 randomly displaced supercells, without the long-range forces of Born charges, for which the crystal's gap in r²SCAN+rVV10 is too narrow.", "By direction, the solution came to 0.21 W/(m K) along a, 0.26 along b and 0.22 along c.", "The heat capacity is 1.37 MJ/(m³ K). In displacements as large as classical thermal motion's, the cubic forces are 36% of the harmonic ones. The strongest bonds set that figure, which says little of a loosely held atom. Over all the modes, most of which carry little heat, the phonons' widths are on average 27.9% of their frequencies, and would be 11.4% without four-phonon scattering. Four-phonon collisions make 55% of the scattering of those that carry the heat.", "Half of the heat is carried by phonons below 19 cm⁻¹, and nine tenths below 71, in a spectrum that reaches 264 and whose widest gap runs from 216 to 258. Half is carried by free paths of over 0.98 nm, in modes that hold 0.83% of the heat capacity. Half is carried by phonons that are faster than 1.1 km/s, and half by those that live longer than 1.0 ps. These medians follow whichever modes still carry the heat, so more scattering can raise them.", "By frequency, in steps of 10 cm⁻¹ from zero, the shares of the heat are 24, 28, 11, 7, 8, 5, 7, 2, 2 and 2%, with 5% above 100. By branch, counted from the lowest at each wavevector, the first 6 carry 25, 24, 8, 4, 4 and 6%, and the other 18 together 29%.", "These are the 8 modes with the largest shares of the heat on this mesh of 1,458 wavevectors, each with its number of equivalent wavevectors, its frequency, speed and lifetime, and their joint share: branch 1 at q = (1/9, 1/9, 0), ×4, 8 cm⁻¹, 1.4 km/s, 9.1 ps, 2.6%; branch 1 at q = (1/9, 0, 0), ×2, 5 cm⁻¹, 1.4 km/s, 13 ps, 2.3%; branch 2 at q = (0, 1/9, 0), ×2, 7 cm⁻¹, 1.6 km/s, 12 ps, 2.1%; branch 1 at q = (1/9, 1/9, −1/9), ×4, 8 cm⁻¹, 1.5 km/s, 6.8 ps, 2.1%; branch 1 at q = (0, 1/9, 0), ×2, 5 cm⁻¹, 1.1 km/s, 26 ps, 2.1%; branch 2 at q = (0, 0, 1/9), ×2, 10 cm⁻¹, 1.6 km/s, 9.2 ps, 1.9%; branch 2 at q = (1/9, 0, 0), ×2, 6 cm⁻¹, 1.2 km/s, 15 ps, 1.8%; branch 1 at q = (1/9, 0, −1/9), ×2, 5 cm⁻¹, 1.4 km/s, 12 ps, 1.8%. The modes nearest Γ also stand for the longer waves that the mesh misses, so their shares, and those of the lowest frequencies, depend on the mesh. The four-phonon rates are sampled at random, so the lifetime and share of a mode that is scattered mostly that way can be far off.", "It would be 45% higher without four-phonon scattering, the same with one isotope of each element, and the same by relaxation times, which treat every collision as resisting the flow. Tunnelling between modes gives 77% of it, or 0.18 W/(m K), which is left out of the shares of the heat above. Our own correction for the longest sound waves, which phono3py's mesh samples poorly, gives 3% of the conductivity. In grains of 100 nm, whose walls scatter every phonon, it is 0.23 W/(m K), or 100% as much. Of the heat in those grains, tunnelling aside, half is carried below 20 cm⁻¹ and nine tenths below 72, and the lowest three branches carry 55%. With the bulk crystal's tunnelling, the conductivity within such a grain is 0.21 W/(m K) along a, 0.25 along b and 0.22 along c. Tunnelling isn't calculated again for the mean values without four-phonon scattering, with one isotope of each element and in grains, but is held at 0.18 W/(m K).", "By the fitted force constants, the lowest optical mode at Γ is 16 cm⁻¹, moving the atoms mostly along b, with 40% of its kinetic energy on Ag, 30% on Hg and 27% on Te (15% on Te2 and 12% on Te1); and the lowest mode of the waves that double the cell, at q = (0, 0, 1/2), is 11 cm⁻¹, with 66% of its kinetic energy on Ag and 32% on Te (17% on Te2 and 15% on Te1). Under 40 cm⁻¹ the fit can be off by tens of cm⁻¹, and can hide a weak instability.", "At 600 K its phonons are strongly damped. Heat then also shifts their frequencies, which is left out, and can change the value by a third or more.", "A separate calculation of its harmonic spectrum, by frozen waves, found no imaginary mode at its own wavevectors.", "The remaining notes are on the crystal's structure and ground state.", "The crystal's relaxation moved far from the starting structure."]}, "run_times": {"this_property": ["Drawing of randomly displaced supercells: 1 s on 4 vCPUs (AMD EPYC).", "r²SCAN+rVV10 single point, 182 runs: from 16 s (32 atoms, 16 k-points) to 91 s (40 atoms, 24 k-points) on 16 vCPUs, summing to 1.7 h.", "phono3py and FourPhonon, phonon Boltzmann transport with three-phonon scattering and randomly sampled four-phonon processes, after a fit of force constants to given forces (8 atoms, 1,458 three-phonon q-points): 4.2 min on 16 vCPUs (Intel Xeon).", "Together these used 28 vCPU-hours."]}}